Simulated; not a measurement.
{"formula": "PaTl2Po3", "space_group": "C2/m", "property": "Bader charges", "method": {"name": "r²SCAN+rVV10, with Bader's analysis of the density", "program": "our DFT code", "known_error": "In our tests on over 100 crystals, our DFT code's and VASP's mean charges of an element differed by 0.01 e in the median, and by about 0.3 e at most, in perchlorates, where our DFT code's match a calculation with all the electrons."}, "notes": ["Sites are numbered by element in the order of the structure's list, and are given only where an element's atoms differ by 0.05 e or more.", "A Bader charge is not an oxidation state: in a salt it's usually smaller, and in an alloy it also counts how the atoms share the space.", "Our own script averages the atoms' charges, and gives any maximum of the density on a bond between two like atoms of a non-metal or metalloid to those atoms.", "The values leave out spin–orbit coupling.", "The remaining notes are on the crystal's structure and ground state.", "Nearly all the compounds of Po from which the hull is built are copies of like elements' compounds, so a missing competing phase is likelier than usual.", "Few compounds of Pa have been made, so a missing competing phase is likelier than usual.", "A partly filled 5f shell has several states in r²SCAN, and a calculation can end in one that is up to 0.1 eV per atom above the lowest, with another gap and another ranking of the magnetic orders.", "Without spin–orbit coupling, the gap in r²SCAN+rVV10 of a compound of Pb, Bi or Po can be far wider than the real one, as it is in PbTe and Bi₂Te₃.", "r²SCAN+rVV10 can choose the wrong magnetic order, or give one to a crystal that really has none."], "caution": "The crystal's structure or ground state is in some doubt; see the notes after the results.", "structure": {"cell": {"a": 8.022, "b": 13.842, "c": 8.565, "beta": 107.88}, "sites": [["Pa", "4g", 0, 0.3285, 0], ["Tl", "2a", 0, 0, 0], ["Tl", "2d", 0, 0.5, 0.5], ["Tl", "4h", 0, 0.155, 0.5], ["Po", "4i", 0.2878, 0, 0.7843], ["Po", "8j", 0.2414, 0.3213, 0.767]], "relaxed_in": "r²SCAN+rVV10", "starting_structure": "a guess, made by putting other elements into another crystal's structure, with its cell estimated from like compounds, by learned potentials and a fit to DFT's volumes"}, "values": {"mean_charges_e": {"Pa": 1.72, "Tl": 0.39, "Po": -0.83}, "charges_of_unlike_sites_e": {"Tl1": 0.33, "Tl2": 0.41, "Tl3": 0.41}, "mean_basin_volumes_Å3": {"Pa": 25.2, "Tl": 32.9, "Po": 45.1}}, "ground_state": {"method": "r²SCAN+rVV10", "program": "our DFT code", "energy_above_hull_meV_per_atom": 0, "magnetic_order": "ferromagnetic", "kind_of_order_is_decided_in_this_method": false}, "notes_on_the_results": {"notes": ["The remaining notes are on the crystal's structure and ground state.", "The ground state's moments on protactinium are the spins alone, without the orbital moments that spin–orbit coupling brings. The real moments on protactinium, and their order, may be quite different, or they may vanish.", "The magnetic order is undecided, since the runs disagree on how the lowest states rank.", "The magnetic order is in doubt, since the runs that ranked the orders may have filled the orbitals differently.", "An earlier run with moments ended about 25 meV per atom below the ground state that is given, in a state of the electrons that the final runs didn't find again. So the crystal's energy is probably too high by about that, and the differences between its magnetic orders are in doubt."]}, "run_times": {"this_property": ["Our DFT code, r²SCAN+rVV10 single point with Bader charges (12 atoms, 100 k-points, spin-polarised): 76 s on 16 vCPUs (Intel Xeon)."]}}